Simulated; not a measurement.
{"property": "formation energy and charge levels of a defect in a 2D semiconductor or insulator", "host": "monolayer HfSe₂ (1T)", "formula": "HfSe2", "defect": "an adatom of Ag", "symbol": "Ag_ad", "series": ["Adatoms on monolayer HfSe₂, with what is put in changing", "Monolayers with Ag as an adatom, with the host changing"], "method": "Plane-wave PAW DFT in our DFT code, on a free-standing monolayer that repeats only in its plane, with no symmetry and no vibrations. r²SCAN+rVV10 made 77 rough relaxations in a cell of 36 sites at one k-point, from different sites, remade bonds, random moves and net spins, and from the lowest neutral shapes among 120 relaxations in a learned potential. The search had no starts from the learned potential PET-MAD. In 3,051 other cases its starts gave a neutral form over 0.1 eV (4% of a typical gap) below the other first starts' in 1.0%, and such a form of another defect in 2.4%. That test covered only neutral states. r²SCAN+rVV10 relaxed the lowest few at each charge in the main cell of 108 sites at Γ, and HSE06, which has no dispersion here, relaxed the lowest few of those, and each charge's shape at the next. r²SCAN+rVV10 also tried HSE06's lowest. rev-vdW-DF2 relaxed only r²SCAN+rVV10's lowest, or failing that HSE06's. Each of these three functionals has its own lattice, which is held. Forces were brought under 0.025 eV/Å. The charges from −2 to +2 were tried. The screened hybrid is a single point on HSE06's structure. It is r²SCAN with a share of exact exchange that follows the sheet's calculated screening, from 8% at short range to 100% at long range. Spin–orbit coupling is only in the values that name it, which are single points with any moment along the normal. Each listed charge's lowest state in the main cell was tested by our DFT code's search for lower electronic states. A charged cell is corrected to a lone defect by our own form of the dielectric-slab correction (after Komsa and others, Phys. Rev. X 4, 031044), with r²SCAN+rVV10's static polarisabilities and the far atoms' potentials.", "lab_check_and_known_error": "This kind missed its lab check for levels, sites and ionisation energies, and passed it for the type of doping. The levels were measured by tunnelling in Mo and W dichalcogenides on substrates, while these sheets are free, and are themselves uncertain by 0.1 to 0.35 eV. With spin–orbit shifts added, HSE06's one-electron levels missed 21 measured depths by 0.30 eV on average (14% of the gap, against a mark of 10%), mostly by being shallower, and ordered 87% of clearly different pairs rightly. Its charge transition levels missed 12 by 0.29 eV (15%), the screened hybrid's by 0.27 (14%), and both ordered only 55% rightly. HSE06 had the measured type of doping in 24 of 26 cases, and the site, shape or spin in 10 of 14, some of them measured on thicker crystals, and two hosts' ionisation energies missed by 3% on average. Before doubtful measurements were set aside those were 25 of 29, 10 of 15 and, for three hosts, 6%. No formation energy was checked against a measurement. In r²SCAN+rVV10, and mostly in Mo and W dichalcogenides, a cell about twice as large moved formation energies and levels by 0.02 eV on average (under 1% of the mean energy or gap), though a shallow carrier's can move by 0.2. In that functional VASP repeated 49 formation energies to 0.02 eV on average (0.7% of their mean size), and 99 levels to under 0.01 eV (0.3% of the gap). In 59 cases from across this kind, a search with three times the starts found an HSE06 state that was over 0.1 eV lower (4% of a typical gap) at 10 of 195 charges, by up to 0.85 eV, though at none in a Mo or W dichalcogenide.", "definitions": "A defect counts as named while its guests stay near their sites and no other atom leaves its own by most of a bond. Other defects of the same atoms, such as swaps, weren't searched in full. Charge transition levels are thermodynamic, between the lowest shapes and spins found at each charge, and include the weakly screened energy of charging a sheet in vacuum. Of the band gaps, only the screened hybrid's and G₀W₀'s have that energy too, so a level just beyond another method's edge (a negative depth) can be inside a free sheet's gap. The screened hybrid's depths can be a few tenths of an eV too large, as its gap is mostly wider than G₀W₀'s and lacks spin–orbit coupling. A substrate or a dielectric would narrow the gap, and make donors and acceptors shallower. A carrier spreads over the cell if its mean weight on the outer half of the atoms is over 60% of that on all. A charge that is only such a carrier isn't counted, and a method that doesn't hold a charge has no value for its levels. A defect that is positive at mid-gap acts as a donor, and one that is negative as an acceptor, while a neutral one may still be a deep trap. There two charges are given where a level lies within 0.1 eV, and a neutral defect's spread carrier counts as given up. The screening length is 2π times the in-plane polarisability. One-electron levels are Kohn–Sham eigenvalues above that method's valence band, aligned by the far atoms with no charge correction. They're among the ten bands on either side of the last filled one, less those that spread over the cell. Without spin or spin–orbit coupling each holds two electrons. HSE06's solid reservoirs have r²SCAN+rVV10's cells, which are scaled to its own minimum unless they hold layers, chains or molecules. In a limit that is rich in one of the host's elements, the monolayer sets the other's, and no further compound is considered. A method in which the monolayer is unstable against its elements has no such limits. Heights count from the bent sheet, and nearest atoms are in Å from the defect's middle, with z along the normal. Moments are Hirshfeld's. A small v is a vacancy.", "notes": ["At the charge +2, r²SCAN+rVV10 didn't hold a further hole at the defect.", "At the charge -1, r²SCAN+rVV10 didn't hold a further electron at the defect.", "At the charge -2, r²SCAN+rVV10 didn't hold a further electron at the defect."], "host_values": {"lattice_constants_Å": {"HSE06": [3.771], "r²SCAN+rVV10": [3.755], "rev-vdW-DF2": [3.75]}, "bonds_in_HSE06_Å": {"Hf–Se": [2.68]}, "band_gap_eV": {"HSE06": 1.36, "screened hybrid": 2.06, "r²SCAN+rVV10": 0.95, "rev-vdW-DF2": 0.57, "r²SCAN+rVV10 with spin–orbit coupling": 0.78, "G₀W₀ from r²SCAN, on HSE06's structure": 2.03}, "valence_band_from_the_vacuum_eV": {"HSE06": -6.14, "screened hybrid": -6.49, "r²SCAN+rVV10": -5.9, "rev-vdW-DF2": -5.69, "r²SCAN+rVV10 with spin–orbit coupling": -5.71}, "static_screening_length_in_r²SCAN+rVV10_Å": 133.8, "formation_energy_eV_per_formula_unit": {"HSE06": -4.65, "r²SCAN+rVV10": -4.4, "rev-vdW-DF2": -3.82}}, "formation_energy_when_neutral_eV": {"caution": "Some of these results are doubtful; see the notes after them.", "from fcc Ag": {"HSE06": 1.36, "r²SCAN+rVV10": 1.63, "rev-vdW-DF2": 1.4}, "notes_on_the_results": {"caution": ["A carrier spreads over the cell, so this value depends on the cell's size. In r²SCAN+rVV10 it moves by +0.06 eV from Γ to the zone's boundary."]}}, "energy_released_as_the_free_neutral_atom_joins_the_sheet_eV": {"HSE06": 1.02, "r²SCAN+rVV10": 1.53, "rev-vdW-DF2": 1.36}, "charge_with_the_Fermi_level_at_mid_gap": {"HSE06": "+1", "screened hybrid": "+1", "r²SCAN+rVV10": "+1", "rev-vdW-DF2": "+1"}, "charges_stable_within_the_gap": {"HSE06": [1, 0], "screened hybrid": [1, 0]}, "charge_transition_levels": [{"transition": "(+1/0)", "caution": "Some of these results are doubtful; see the notes after them.", "from_the_vacuum_eV": {"HSE06": -5.01, "screened hybrid": -5.01, "r²SCAN+rVV10": -5.14, "rev-vdW-DF2": -5.32, "r²SCAN+rVV10 with spin–orbit coupling": -5.13}, "above_the_valence_band_eV": {"HSE06": 1.13, "screened hybrid": 1.48, "r²SCAN+rVV10": 0.75, "rev-vdW-DF2": 0.38, "r²SCAN+rVV10 with spin–orbit coupling": 0.58}, "below_the_conduction_band_eV": {"HSE06": 0.23, "screened hybrid": 0.57, "r²SCAN+rVV10": 0.2, "rev-vdW-DF2": 0.19, "r²SCAN+rVV10 with spin–orbit coupling": 0.2}, "notes_on_the_results": {"caution": ["A carrier spreads over the cell, so this is a shallow, band-like level whose depth is mostly set by the cell's size, above all in the screened hybrid. In r²SCAN+rVV10 it moves by +0.05 eV from Γ to the zone's boundary."]}}], "agreement_of_the_methods": "HSE06, r²SCAN+rVV10 and rev-vdW-DF2 agree on the sign of the formation energy from the elements, and span 0.27 eV, or 17% of the largest. HSE06, screened hybrid, r²SCAN+rVV10 and rev-vdW-DF2 agree on its charge at mid-gap. From the vacuum, the 4 functionals' (+1/0) levels span 0.31 eV, or 23% of HSE06's gap.", "states": [{"charge": 1, "method": "HSE06", "net_spin_μB": 0, "structure": "One Ag lies 1.53 Å beyond the sheet's outer plane of atoms, in line with a site of Hf along the normal, with 3 Se at 2.69 Å and 1 Hf at 3.18 Å.", "Bader_charges_e": ["Ag +0.48"], "one_electron_levels_in_the_gap_eV": {"HSE06": [], "r²SCAN+rVV10 with spin–orbit coupling": []}, "charge_correction_eV": 0.54, "nearest_atoms": ["Ag 0.00 0.00 3.07", "Se 1.91 -1.11 1.53", "Se 0.00 2.21 1.53", "Se -1.92 -1.11 1.53", "Hf 0.00 0.00 -0.11"], "next_states_found": [{"higher_by_eV": {"HSE06": 0.07}, "net_spin_μB": 0, "structure": "One Ag lies 1.49 Å beyond the sheet's outer plane of atoms, in line with a site of Se on the sheet's far side along the normal, with 3 Se at 2.68 Å and 3 Hf at 3.79 Å."}]}, {"charge": 0, "method": "HSE06", "net_spin_μB": 1, "structure": "One Ag lies 1.49 Å beyond the sheet's outer plane of atoms, in line with a site of Hf along the normal, with 3 Se at 2.68 Å and 1 Hf at 3.11 Å.", "Bader_charges_e": ["Ag +0.45"], "electrons_spread_over_the_cell": 1, "one_electron_levels_in_the_gap_eV": {"HSE06": [], "r²SCAN+rVV10 with spin–orbit coupling": []}, "nearest_atoms": ["Ag 0.00 0.00 3.03", "Se 1.93 -1.11 1.55", "Se 0.00 2.23 1.55", "Se -1.93 -1.11 1.55", "Hf 0.00 0.00 -0.08"], "next_states_found": [{"higher_by_eV": {"HSE06": 0.08}, "net_spin_μB": 1, "structure": "One Ag lies 1.42 Å beyond the sheet's outer plane of atoms, in line with a site of Se on the sheet's far side along the normal, with 3 Se at 2.65 Å and 3 Hf at 3.72 Å."}]}], "lowest_neutral_shapes_of_the_search": [{"method": "r²SCAN+rVV10, roughly, in the small cell", "above_the_lowest_eV": 0.0, "net_spin_μB": 1, "structure": "One Ag lies 1.41 Å beyond the sheet's outer plane of atoms, in line with a site of Hf along the normal, with 3 Se at 2.64 Å and 1 Hf at 3.02 Å."}, {"method": "r²SCAN+rVV10, roughly, in the small cell", "above_the_lowest_eV": 0.05, "net_spin_μB": 1, "structure": "One Ag lies 1.24 Å beyond the sheet's outer plane of atoms, in line with a site of Se on the sheet's far side along the normal, with 3 Se at 2.58 (×2) and 2.60 Å and 3 Hf at 3.56 Å."}], "run_times": ["r²SCAN+rVV10 single point in our DFT code (36 atoms): 17 s on 4 vCPUs (AMD EPYC).", "r²SCAN+rVV10 rough relaxations of the search, up to eight in turn, in our DFT code, 15 runs (37 atoms): 139 to 5,285 s each on 4 vCPUs (AMD EPYC 9755).", "relaxations with a learned potential, and not DFT (37 atoms): 5 s on one shared H100.", "r²SCAN+rVV10 single point in our DFT code, 4 runs (108 to 109 atoms): 53 to 244 s each on 16 vCPUs (AMD EPYC, AMD EPYC 9755).", "r²SCAN+rVV10 relaxation in our DFT code, 13 runs (109 atoms): 161 to 720 s each on 16 vCPUs (AMD EPYC 9755, Intel Xeon 6975P-C, Intel Xeon Platinum 8488C).", "HSE06 single point in our DFT code (108 atoms): 14 s on one H200.", "HSE06 relaxation in our DFT code, 4 runs (109 atoms): 16 to 25 s each on one H100.", "HSE06 search for a lower electronic state in our DFT code, 4 runs (109 atoms): 63 to 75 s each on one H100.", "r²SCAN+rVV10 search for a lower electronic state in our DFT code, 4 runs (109 atoms): 552 to 677 s each on 16 vCPUs (AMD EPYC 9755).", "screened hybrid single point in our DFT code (108 atoms): 35 s on one H200.", "screened hybrid single point with a search for a lower electronic state in our DFT code, 2 runs (109 atoms): 58 to 239 s each on one H100.", "rev-vdW-DF2 single point in our DFT code (108 atoms): 38 s on 16 vCPUs (AMD EPYC).", "rev-vdW-DF2 relaxation with a search for a lower electronic state in our DFT code, 2 runs (109 atoms): 197 to 447 s each on 16 vCPUs (AMD EPYC 9755).", "r²SCAN+rVV10 spin–orbit single point in our DFT code (108 atoms): 21 s on one H100.", "r²SCAN+rVV10 spin–orbit single point with a search for a lower electronic state in our DFT code, 2 runs (109 atoms): 29 to 60 s each on one H100."]}